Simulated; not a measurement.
{"formula": "SrGeI4", "space_group": "C2/m", "property": "relaxed structure and formation energy", "method": {"name": "r²SCAN+rVV10", "program": "our DFT code", "known_error": "On layered crystals in our tests, it missed measured formation enthalpies by 0.08 eV per atom and volumes by 1.9% on average. Its competing phases and elements may have used any of our builds. Put on one zero, their energies agreed within 0.13 meV per atom in nine of ten, but about one magnetic run in fifty ended in another state."}, "notes": ["A learned potential took the relaxation's first steps, and DFT finished it. No distortion of lower symmetry was looked for, except any that an order of spins or orbitals brings, so the crystal may be unstable against one.", "The values with spin–orbit coupling rest on a further run, with no atom moved. All the others leave it out. In our tests on six compounds, our DFT code and VASP differed by 0.01 eV per atom on average in the coupling's effect on the formation energy.", "The hull is built from a list of measured and predicted phases of these elements, in the same method. Most of those were relaxed by a learned potential and then loosely by DFT, which in a few left the potential's cell as it was.", "A label such as I1 counts that element's sites, in the structure's order.", "Our list of phases has no other structure of this formula, so none was compared.", "The gap of a halide in r²SCAN+rVV10 is typically 25 to 35% too narrow, by our tests.", "With spin–orbit coupling a gap in r²SCAN+rVV10 is usually too narrow, so it needn't be nearer the real one than the gap without."], "structure": {"cell": {"a": 16.024, "b": 4.453, "c": 7.866, "beta": 120.06}, "sites": [["Sr", "2a", 0, 0, 0], ["Ge", "2d", 0, 0.5, 0.5], ["I", "4i", 0.1254, 0, 0.4802], ["I", "4i", 0.3707, 0, 0.0598]], "relaxed_in": "r²SCAN+rVV10", "before_relaxation": {"source": "a calculated one from the Alexandria database", "space_group": "C2/m", "cell": {"a": 17.345, "b": 4.537, "c": 7.99, "beta": 117.39}, "sites": [["Sr", "2a", 0, 0, 0], ["Ge", "2d", 0, 0.5, 0.5], ["I", "4i", 0.1117, 0, 0.4644], ["I", "4i", 0.383, 0, 0.0744]]}}, "values": {"formation_energy_eV_per_atom": -1.097, "energy_above_hull_meV_per_atom": 29, "cohesive_energy_eV_per_atom": 3.07, "band_gap_eV": 2.52, "gap_is_direct": false, "least_direct_gap_eV": 2.74, "density_g_per_cm3": 4.57, "volume_Å3_per_atom": 40.48, "magnetic_order": "none", "formation_energy_with_spin_orbit_eV_per_atom": -1.081, "band_gap_with_spin_orbit_eV": 2.4, "least_direct_gap_with_spin_orbit_eV": 2.6, "dimensions_of_bonding": 2, "is_polar": false, "nearest_neighbours_Å": {"Ge–I": 3.02, "Sr–I": 3.23}, "neighbours": {"Sr": "6 I (4 at 3.23 and 2 at 3.27 Å) [SrI₆ octahedron, angles 84 to 96°]", "Ge": "6 I (2 at 3.02 and 4 at 3.06 Å) [GeI₆ octahedron, angles 86 to 94°]", "I1": "2 Ge at 3.06 Å and 1 Sr at 3.27 Å", "I2": "1 Ge at 3.02 Å and 2 Sr at 3.23 Å"}, "lowest_mixture_of_other_formulas": [{"formula": "GeI2", "space_group": "R-3m", "share_of_atoms": 0.5, "formation_energy_eV_per_atom": -0.307, "structure_is_from": "the Materials Project"}, {"formula": "SrI2", "space_group": "Pnma", "share_of_atoms": 0.5, "formation_energy_eV_per_atom": -1.944, "structure_is_from": "the Materials Project"}], "energy_above_that_mixture_meV_per_atom": 29}, "notes_on_the_results": {"notes": ["Through its 6 I, Sr shares edges with 2 Sr and 4 Ge. Through its 6 I, Ge shares edges with 4 Sr and 2 Ge.", "The strongest bonds, judged by their lengths, form layers, and the shortest contact between those is I–I at 4.14 Å.", "The formation energy is relative to fcc Sr (ferromagnetic in r²SCAN+rVV10, unlike the real metal; the moments lower that metal by about 8 meV per Sr atom), diamond Ge and solid I₂.", "No moments survive from a start with parallel spins.", "The band gap is indirect, from a point near k = (0.05, 0.26, 0.09) to the zone-boundary point k = (1, 0, 0). The least direct gap lies at the zone-boundary point k = (1, 0, −0.5). Here k is in the reciprocal axes of the conventional cell."]}, "run_times": {"relaxation_and_ground_state": ["The learned potential PET-MAD, first guess at the structure, which DFT may not use (6 atoms): 14 s on 4 vCPUs (AMD EPYC).", "Our DFT code, r²SCAN+rVV10 single point, 2 runs (6 atoms): 7 s (45 k-points, spin-polarised) and 9 s (24 k-points) on 4 vCPUs.", "Our DFT code, r²SCAN+rVV10 relaxation (6 atoms, 45 k-points, 7 steps): 10 s on 4 vCPUs (AMD EPYC).", "Our DFT code, r²SCAN+rVV10 relaxation (6 atoms, 200 k-points, 5 steps): 15 s on 16 vCPUs (Intel Xeon).", "Our DFT code, r²SCAN+rVV10 single point with band energies (6 atoms, 45 k-points, bands at 105 k-points): 14 s on 16 vCPUs (Intel Xeon).", "Our DFT code, r²SCAN+rVV10 single point with band energies (6 atoms, 45 k-points, bands at 48 k-points): 22 s on 4 vCPUs (Intel Xeon).", "Our DFT code, r²SCAN+rVV10+SOC single point with band energies, 2 runs (6 atoms, 24 k-points): 8 s (bands at 12 k-points) and 10 s (with a search for the band edges over many further k-points) on 16 vCPUs (Intel Xeon).", "Together these used 17 vCPU-minutes."]}}